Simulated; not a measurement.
{"formula": "Zr2Mn5B4", "space_group": "Fmmm", "property": "relaxed structure and formation energy", "method": {"name": "r²SCAN", "program": "dft", "known_error": "On magnetic metals in our tests, it missed measured formation enthalpies by 0.08 eV per atom and volumes by 2% on average. Its competing phases and elements may have used any of our builds. Put on one zero, their energies agreed within 0.13 meV per atom in nine of ten, but about one magnetic run in fifty ended in another state."}, "notes": ["The hull is built from a list of measured and predicted phases of these elements, in the same method. Most of those were relaxed by a learned potential and then loosely by DFT, which in a few left the potential's cell as it was.", "In our tests the cohesive energies of 22 transition metals missed by 0.4 eV per atom on average, and a compound carries its elements' errors in proportion.", "The states at the Fermi level are averaged over about 0.1 eV.", "A label such as Mn1 counts that element's sites, in the structure's order.", "Our list of phases has no other structure of this formula, so none was compared.", "r²SCAN can give a metal moments that are too large, or that the real one lacks, and can choose the wrong order.", "r²SCAN's large moments on Mn made several metals' volumes over 5% too large in our tests."], "caution": "Some of these results are doubtful; see the notes after them.", "structure": {"cell": {"a": 4.841, "b": 9.208, "c": 11.358}, "sites": [["Zr", "8i", 0, 0, 0.3573], ["Mn", "4a", 0, 0, 0], ["Mn", "8e", 0.25, 0.25, 0], ["Mn", "8f", 0.25, 0.25, 0.25], ["B", "16m", 0, 0.1194, 0.1445]], "relaxed_in": "r²SCAN", "before_relaxation": {"source": "a guess, made by putting other elements into a known structure and scaling its cell", "space_group": "Fmmm", "cell": {"a": 5.036, "b": 9.091, "c": 10.922}, "sites": [["Zr", "8i", 0, 0, 0.3561], ["Mn", "4a", 0, 0, 0], ["Mn", "8e", 0.25, 0.25, 0], ["Mn", "8f", 0.25, 0.25, 0.25], ["B", "16m", 0, 0.1615, 0.1304]]}}, "values": {"formation_energy_eV_per_atom": -0.354, "energy_above_hull_meV_per_atom": 226, "cohesive_energy_eV_per_atom": 5.11, "band_gap_eV": 0.0, "states_at_fermi_level_per_eV_per_atom": 0.45, "unenhanced_sommerfeld_coefficient_mJ_per_K2_per_mol_of_atoms": 1.06, "density_g_per_cm3": 6.56, "volume_Å3_per_atom": 11.51, "magnetic_order": "antiferromagnetic", "kind_of_order_is_decided_in_this_method": true, "net_moment_μB_per_formula_unit": 0.0, "dimensions_of_bonding": 3, "is_polar": false, "nearest_neighbours_Å": {"Mn–B": 1.98, "Zr–B": 2.65}, "neighbours": {"Zr": "6 B (2 at 2.65 and 4 at 2.66 Å), 10 Mn (4 at 2.87, 2 at 2.91 and 4 at 3.06 Å) and 3 Zr (1 at 3.24 and 2 at 3.43 Å)", "Mn1": "4 B at 1.98 Å, 4 Mn at 2.60 Å and 4 Zr at 2.91 Å", "Mn2": "4 B at 2.37 Å, 6 Mn (2 at 2.42, 2 at 2.60 and 2 at 2.84 Å) and 4 Zr at 3.06 Å", "Mn3": "4 B at 2.08 Å, 4 Mn (2 at 2.42 and 2 at 2.84 Å) and 4 Zr at 2.87 Å [MnB₄ tetrahedron]", "B": "5 Mn (1 at 1.98, 2 at 2.08 and 2 at 2.37 Å), 1 B at 2.20 Å and 3 Zr (1 at 2.65 and 2 at 2.66 Å)"}, "lowest_mixture_of_other_formulas": [{"formula": "ZrB2", "space_group": "P6/mmm", "share_of_atoms": 0.545, "formation_energy_eV_per_atom": -1.063, "structure_is_from": "the Materials Project"}, {"formula": "Mn", "share_of_atoms": 0.455}], "energy_above_that_mixture_meV_per_atom": 226}, "notes_on_the_results": {"notes": ["DFT reaches this structure both by itself and after a learned potential has taken the relaxation's first steps. No distortion of lower symmetry was looked for, except any that an order of spins or orbitals brings, so the crystal may be unstable against one.", "The crystal's relaxation moved far from the starting structure.", "The formation energy is relative to ω-Zr (lower in r²SCAN than its usual form), antiferromagnetic δ-Mn (lower in r²SCAN than its usual form) and α-rhombohedral B."]}, "run_times": {"relaxation_and_ground_state": ["The learned potential PET-OMat, first guess at the structure, which DFT may not use (11 atoms): 12 s on 4 vCPUs (AMD EPYC).", "r²SCAN single point, 7 runs (11 atoms): from 13 s (96 k-points, spin-polarised) to 38 s (320 k-points, spin-polarised, light settings) on 4 vCPUs (AMD EPYC), summing to 2.6 min.", "r²SCAN single point, 27 runs (spin-polarised): from 8 s (11 atoms, 8×8×8 k-mesh, light settings) to 93 s (22 atoms, 256 k-points, light settings) on 16 vCPUs (AMD EPYC), summing to 13 min.", "r²SCAN relaxation, 5 runs (spin-polarised): from 10 s (11 atoms, 108 k-points, 6 steps) to 38 s (22 atoms, 180 k-points, 7 steps) on 16 vCPUs (AMD EPYC), summing to 1.8 min.", "r²SCAN single point (11 atoms, 320 k-points, spin-polarised, light settings): 79 s on 4 vCPUs (AMD EPYC).", "r²SCAN single point with band energies (22 atoms, 360 k-points, bands at 182 k-points, spin-polarised): 50 s on 16 vCPUs (AMD EPYC).", "Together these used 4.5 vCPU-hours."]}}